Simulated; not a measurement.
{"formula": "Li3GaAs2", "space_group": "Ibam", "property": "orbital make-up of the electronic states", "method": {"name": "r²SCAN, with Löwdin's projections of the states", "program": "our DFT code", "known_error": "In our tests on 61 crystals, our DFT code and VASP agreed within 0.05 eV on a centre and 1 point on a share nine times in ten, but another choice of orbitals often changes a share by 10 to 60% of itself, and typically moves a centre by 0.1 eV, or by 0.3 for an early metal's d and 0.7 for a metal's p."}, "notes": ["Our DFT code projects the states on free atoms' orbitals, made orthogonal by Löwdin's method, and our own script averages over energy, so counts and shares are approximate.", "A shell's centre is the mean energy of the middle 80% of its filled states, over all its element's atoms, and its marks are the means around their 10% and 90% points. Its count includes its share of the bonds, so a formally empty shell has one too.", "Energies are from the valence-band top, and states are counted down to −17 eV. A shell may have gaps between its marks, so its centre is a mean and needn't be a level. Weight in a distant band can pull a mark far out, and the centre too.", "The shares of the highest filled and the lowest empty state are means over any states that are degenerate with them. Those within 0.3 eV can differ, since a flatter band nearby can outweigh that state.", "The rest of the states lies in shells that aren't named, such as most elements' outer s, or in no orbital, as between the atoms. Most metals' empty p shells aren't projected on, so their neighbours' counts and shares take in part of that weight."], "caution": "The crystal's structure or ground state is in some doubt; see the notes after the results.", "structure": {"cell": {"a": 5.407, "b": 12.939, "c": 6.175}, "sites": [["Li", "4a", 0, 0, 0.25], ["Li", "8j", 0.239, 0.1806, 0], ["Ga", "4b", 0.5, 0, 0.25], ["As", "8j", 0.2337, 0.3827, 0]], "relaxed_in": "r²SCAN", "starting_structure": "a calculated one from the Open Quantum Materials Database"}, "values": {"filled_shells": {"Ga 4s": {"electrons_per_atom": 1.0, "centre_eV": -7.02, "lower_mark_eV": -11.8, "upper_mark_eV": -4.3}, "Ga 4p": {"electrons_per_atom": 2.0, "centre_eV": null, "lower_mark_eV": null, "upper_mark_eV": -1.6}, "As 4s": {"electrons_per_atom": 1.6, "centre_eV": -10.13, "lower_mark_eV": -11.8, "upper_mark_eV": -5.3}, "As 4p": {"electrons_per_atom": 4.3, "centre_eV": -2.11, "lower_mark_eV": -4.9, "upper_mark_eV": -0.6}}, "shares_within_0.3_eV_of_the_valence_band_top_percent": {"As 4p": 93, "Ga 4p": 3, "the rest": 3}, "shares_within_0.3_eV_of_the_conduction_band_bottom_percent": {"Ga 4s": 38, "As 4p": 37, "Ga 4p": 2, "As 4s": 1, "the rest": 22}, "shares_of_the_highest_filled_state_percent": {"As 4p": 93, "Ga 4p": 5, "the rest": 2}, "shares_of_the_lowest_empty_state_percent": {"Ga 4s": 40, "As 4p": 39, "the rest": 21}}, "ground_state": {"method": "r²SCAN", "program": "our DFT code", "energy_above_hull_meV_per_atom": 59, "magnetic_order": "none"}, "notes_on_the_results": {"notes": ["Part of Ga 4p lies far down, among the s bands, which pull its lower mark down to −10.7 eV, and can pull its centre too, which comes out at −4.94 eV, so neither is given as a value.", "The remaining notes are on the crystal's structure and ground state.", "The crystal lies 59 meV per atom above another structure of this formula, one from our own calculations in space group I-42d.", "In r²SCAN, a gap as narrow as this crystal's is often half the real one, or less."]}, "run_times": {"this_property": ["Our DFT code, r²SCAN single point with density of states (12 atoms, 6×6×6 k-mesh, 11×11×11 k-mesh for the density of states): 30 s on 16 vCPUs (Intel Xeon)."]}}